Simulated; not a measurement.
{"formula": "CuGaO2", "space_group": "R-3m", "property": "point defect", "of": {"defect": "interstitial Ga"}, "method": {"name": "HSE06 supercell at one k-point, with the atoms held where r²SCAN left them after a search in PBEsol, and corrected for its size", "program": "VASP 6.6.1, with our DFT code for the band gap and the permittivities, and pydefect 0.10.1 for the correction", "known_error": "This sort of defect wasn't checked systematically, but donors' levels deeper than 0.1 eV were 0.3 eV from measured ones on average, and anion vacancies' 0.5 eV."}, "notes": ["Charges from +3 to +1 were calculated, in a supercell of 80 atoms whose images lie 10.3 Å apart. There, at one mean-value k-point, away from Γ, VASP relaxed nine defect structures with PBEsol, and then, with r²SCAN, the best at each charge that the defect held. A relaxation stops, often at its first step in the second functional, once it is predicted to gain under 4 meV more in the first or 8 meV in the second, and that gain is counted. One that runs out of steps may have up to 50 meV left. The size correction (after Kumagai and Oba) uses a static permittivity of 6.9 to 11.3 by axis.", "Each charge's spin was chosen in PBEsol, at a k-point that splits degenerate levels, so a higher one may be the true one. Only its likeliest places were calculated, so a lower one may have been missed. Only the nearest neighbours are listed, so longer bonds may be left out.", "The remaining notes are on the crystal's structure and ground state.", "r²SCAN puts Cu's and Ag's filled d levels too high, so such a compound's gap is typically 0.8 to 1.5 eV too narrow, and can close."], "caution": "Some of these results are doubtful; see the notes after them.", "values": {"host_band_gap_eV": 2.45, "stable_charges": [2, 1, 0], "further_charges_may_be_stable": true, "transition_levels": [{"charges": "+2/+1", "above_valence_band_eV": 0.63, "below_conduction_band_eV": 1.82}, {"charges": "+1/0", "above_valence_band_eV": null, "below_conduction_band_eV": null}]}, "structure": {"cell": {"a": 2.966, "c": 17.149}, "sites": [["Cu", "3a", 0, 0, 0], ["Ga", "3b", 0, 0, 0.5], ["O", "6c", 0, 0, 0.1079]], "relaxed_in": "r²SCAN", "starting_structure": "a calculated one from the Materials Project"}, "ground_state": {"method": "r²SCAN", "program": "our DFT code", "energy_above_hull_meV_per_atom": 0, "magnetic_order": "none"}, "notes_on_the_results": {"notes": ["VASP then ran HSE06 on three of the defect's structures and on the perfect cell, with the atoms held. Those are the states that were stable in r²SCAN or might become so, and the hybrid hasn't tested any other charge. The valence-band top is the perfect cell's highest level, moved by r²SCAN's step from its k-point to the true top, and the gap of 2.5 eV is HSE06's by our DFT code.", "As the Fermi level rises through the gap, the defect's charge goes from +2 to +1, then 0. (+2/+1) lies 0.63 eV above the valence-band top and 1.82 eV below the conduction-band bottom. (+1/0) isn't settled: at a charge of 0, its electron might trap itself in so polar a crystal, and no distortion that would trap it was calculated. It isn't known whether the defect can turn negative.", "Counting from the valence-band top, the study from r²SCAN's energies, in the same gap, has (+3/+2) at 0.13 eV; (+2/+1) at 0.79 eV; (+1/0) not settled.", "At a charge of +2, with one unpaired electron and 67% of the atoms' spin on one Ga and three Cu, it has 3 O at 2.16 Å and 3 Cu at 2.30 Å. At a charge of +1, it has 4 O at 2.20 to 2.60 Å and 3 Cu at 2.28 to 2.36 Å, and one Cu atom has moved 0.9 Å away from it.", "HSE06 often makes so wide a gap too narrow, by a few tenths of an eV or, in the widest, by over 2 eV, so levels may lie further from one edge or both than is given, and one just inside the true gap may be missed."]}, "run_times": {"this_property": ["Our DFT code, r²SCAN single point (4 atoms, 256 k-points): 2 s on 4 vCPUs (AMD EPYC).", "Our DFT code, HSE06 single point with band energies (4 atoms, 432 k-points, bands at 2 k-points): 19 s on 16 vCPUs (AMD EPYC).", "Our DFT code, r²SCAN single point with band energies (4 atoms, 400 k-points, bands at 4 k-points): 3 s on 4 vCPUs (AMD EPYC).", "Our DFT code, r²SCAN DFPT Γ-point phonons, permittivity and Born charges with their ground state (4 atoms, 432 k-points, further k-points of its own for the field's response): 21 s on 4 vCPUs (AMD EPYC).", "pydefect, finite-size charge corrections, 15 runs: 2 to 3 s each on 4 vCPUs, summing to 36 s.", "Its runs, timed or not, include those on the perfect crystal, and the semilocal search for the defect's structures."]}}